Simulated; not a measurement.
{"series": "A free film of ZrO2 with faces that come from the fluorite cube's {111}, 5 layers of cations thick, at its crystal's own lattice, with 3 × (HCl taken up) on each face of the cell", "what_changes": "the phase and its face", "about": "These values are gathered from the members' own records, and the series may have further members that aren't given here. A pair of members is compared in the methods that have both. The methods disagree on it if two put it in opposite orders, each by more than any stated margin, and it's otherwise too close to tell if one is within that margin. Signs are counted likewise. A percentage is null where the mean size is within the margin. Agreement between methods doesn't show that they're right.", "quantities": [{"quantity": "the mean surface energy of its two faces, against free HCl at 0 K, in J/m²", "methods_and_checks": ["Single points, in VASP unless another code is named, on r²SCAN+rVV10 structures that the learned potential PET-MAD searched, at 0 K with static nuclei. One-shot HSE06 is HSE06's energy and levels on r²SCAN+rVV10's orbitals, without self-consistency. It hasn't been checked against measurements. A search with twice the effort, from another seed, found a lower form, by over 0.02 J/m², in 3 of 34 films with an ending or moved ions that keep their phase. The largest gain was 0.09 J/m², or 8% of their mean surface energy. The records give the forms so found, but a film with no such start may have missed as much."], "members": [{"member": "monoclinic (P2₁/c), (-111)", "r²SCAN+rVV10": -0.269, "r²SCAN": -0.28, "PBEsol": -0.344, "LDA": -0.557, "one-shot HSE06": -0.251}, {"member": "monoclinic (P2₁/c), (111)", "r²SCAN+rVV10": 0.022, "r²SCAN": -0.014, "PBEsol": -0.039, "LDA": -0.199, "one-shot HSE06": 0.014}, {"member": "polar orthorhombic (Pca2₁), (111)", "note": "Its faces have over 11 μC/cm² of uncancelled charge."}, {"member": "tetragonal (P4₂/nmc), (101)", "r²SCAN+rVV10": -0.142, "r²SCAN": -0.189, "PBEsol": -0.199, "LDA": -0.31, "one-shot HSE06": -0.145}], "agreement": {"margin": 0.02, "all methods": {"on_each_member's_sign": {"agree": 2, "disagree": 1}, "on_each_pair's_order": {"agree": 3, "disagree": 0}}, "r²SCAN against r²SCAN+rVV10": {"on_each_member's_sign": {"agree": 2, "disagree": 0, "too_close_to_tell": 1}, "on_each_pair's_order": {"agree": 3, "disagree": 0}, "mean_difference": -0.0313, "mean_absolute_difference_as_percent_of_the_mean_size": 21.7, "mean_absolute_difference_in_changes_between_members_as_percent_of_their_mean_size": 12.4}, "PBEsol against r²SCAN+rVV10": {"on_each_member's_sign": {"agree": 2, "disagree": 1}, "on_each_pair's_order": {"agree": 3, "disagree": 0}, "mean_difference": -0.0643, "mean_absolute_difference_as_percent_of_the_mean_size": 44.6, "mean_absolute_difference_in_changes_between_members_as_percent_of_their_mean_size": 6.2}, "LDA against r²SCAN+rVV10": {"on_each_member's_sign": {"agree": 2, "disagree": 1}, "on_each_pair's_order": {"agree": 3, "disagree": 0}, "mean_difference": -0.226, "mean_absolute_difference_as_percent_of_the_mean_size": 156.4, "mean_absolute_difference_in_changes_between_members_as_percent_of_their_mean_size": 41.2}, "one-shot HSE06 against r²SCAN+rVV10": {"on_each_member's_sign": {"agree": 2, "disagree": 0, "too_close_to_tell": 1}, "on_each_pair's_order": {"agree": 3, "disagree": 0}, "mean_difference": 0.00233, "mean_absolute_difference_as_percent_of_the_mean_size": 6.7, "mean_absolute_difference_in_changes_between_members_as_percent_of_their_mean_size": 8.9}}}, {"quantity": "the film's energy over the compound's usual crystal, against free HCl at 0 K, in meV per cation", "methods_and_checks": ["Single points, in VASP unless another code is named, on r²SCAN+rVV10 structures that the learned potential PET-MAD searched, at 0 K with static nuclei. One-shot HSE06 is HSE06's energy and levels on r²SCAN+rVV10's orbitals, without self-consistency. It hasn't been checked against measurements. A search with twice the effort, from another seed, found a lower form, by over 0.02 J/m², in 3 of 34 films with an ending or moved ions that keep their phase. The largest gain was 0.09 J/m², or 8% of their mean surface energy. The records give the forms so found, but a film with no such start may have missed as much."], "members": [{"member": "monoclinic (P2₁/c), (-111)", "r²SCAN+rVV10": -74.5, "r²SCAN": -77.5, "PBEsol": -95.4, "LDA": -154.2, "one-shot HSE06": -69.5}, {"member": "monoclinic (P2₁/c), (111)", "r²SCAN+rVV10": 6.8, "r²SCAN": -4.2, "PBEsol": -11.9, "LDA": -61.4, "one-shot HSE06": 4.2}, {"member": "polar orthorhombic (Pca2₁), (111)", "note": "Its faces have over 11 μC/cm² of uncancelled charge.", "r²SCAN+rVV10": 20.2, "r²SCAN": 28.1, "PBEsol": 24.1, "LDA": -37.6, "one-shot HSE06": 54.3}, {"member": "tetragonal (P4₂/nmc), (101)", "r²SCAN+rVV10": 20.7, "r²SCAN": 26.2, "PBEsol": 22.3, "LDA": -33.3, "one-shot HSE06": 55.6}], "agreement": {"margin": 3.0, "all methods": {"on_each_member's_sign": {"agree": 1, "disagree": 3}, "on_each_pair's_order": {"agree": 5, "disagree": 0, "too_close_to_tell": 1}}, "r²SCAN against r²SCAN+rVV10": {"on_each_member's_sign": {"agree": 3, "disagree": 1}, "on_each_pair's_order": {"agree": 5, "disagree": 0, "too_close_to_tell": 1}, "mean_difference": -0.15, "mean_absolute_difference_as_percent_of_the_mean_size": 22.4, "mean_absolute_difference_in_changes_between_members_as_percent_of_their_mean_size": 21.8}, "PBEsol against r²SCAN+rVV10": {"on_each_member's_sign": {"agree": 3, "disagree": 1}, "on_each_pair's_order": {"agree": 5, "disagree": 0, "too_close_to_tell": 1}, "mean_difference": -8.53, "mean_absolute_difference_as_percent_of_the_mean_size": 36.9, "mean_absolute_difference_in_changes_between_members_as_percent_of_their_mean_size": 31.7}, "LDA against r²SCAN+rVV10": {"on_each_member's_sign": {"agree": 1, "disagree": 3}, "on_each_pair's_order": {"agree": 5, "disagree": 0, "too_close_to_tell": 1}, "mean_difference": -64.9, "mean_absolute_difference_as_percent_of_the_mean_size": 212.5, "mean_absolute_difference_in_changes_between_members_as_percent_of_their_mean_size": 29.3}, "one-shot HSE06 against r²SCAN+rVV10": {"on_each_member's_sign": {"agree": 4, "disagree": 0}, "on_each_pair's_order": {"agree": 5, "disagree": 0, "too_close_to_tell": 1}, "mean_difference": 17.9, "mean_absolute_difference_as_percent_of_the_mean_size": 62.7, "mean_absolute_difference_in_changes_between_members_as_percent_of_their_mean_size": 47.4}}}, {"quantity": "the film's gap, in eV", "methods_and_checks": ["Single points, in VASP unless another code is named, on r²SCAN+rVV10 structures that the learned potential PET-MAD searched, at 0 K with static nuclei. One-shot HSE06 is HSE06's energy and levels on r²SCAN+rVV10's orbitals, without self-consistency. The crystals' ionisation energies in HSE06, one-shot or self-consistent, against 9 from photoemission on oxides and GaN: 7% off on average (our mark is 10%), and 3 are too large in size; the changes between them are 71% off (mark 50%), and 24 of 27 go the right way. This missed our marks. A search with twice the effort, from another seed, found a lower form, by over 0.02 J/m², in 3 of 34 films with an ending or moved ions that keep their phase. The largest gain was 0.09 J/m², or 8% of their mean surface energy. The records give the forms so found, but a film with no such start may have missed as much. With hydrogen on the faces, the levels depend on which of several nearly tied arrangements is lowest. In 33 of our first 94 watered films with several forms, those within 0.1 eV of each other differed by over 0.5 eV in the vacuum's step, and by up to 1.9 eV, or 30% of an ionisation energy. One-shot gaps are wider than self-consistent ones by 10% in TiO2, 32% in CeO2, and within 5% of them in our other compounds that had both."], "members": [{"member": "monoclinic (P2₁/c), (-111)", "r²SCAN+rVV10": 3.54, "one-shot HSE06": 4.64}, {"member": "monoclinic (P2₁/c), (111)", "r²SCAN+rVV10": 3.36, "one-shot HSE06": 4.46}, {"member": "polar orthorhombic (Pca2₁), (111)", "note": "Its faces have over 11 μC/cm² of uncancelled charge.", "r²SCAN+rVV10": 2.34, "one-shot HSE06": 3.47}, {"member": "tetragonal (P4₂/nmc), (101)", "r²SCAN+rVV10": 3.9, "one-shot HSE06": 5.02}], "agreement": {"margin": 0.05, "one-shot HSE06 against r²SCAN+rVV10": {"on_each_member's_sign": {"agree": 4, "disagree": 0}, "on_each_pair's_order": {"agree": 6, "disagree": 0}, "mean_difference": 1.11, "mean_absolute_difference_as_percent_of_the_mean_size": 33.9, "mean_absolute_difference_in_changes_between_members_as_percent_of_their_mean_size": 2.3}}}, {"quantity": "the crystal's ionisation energy through the film's faces, as their mean, in eV", "methods_and_checks": ["Single points, in VASP unless another code is named, on r²SCAN+rVV10 structures that the learned potential PET-MAD searched, at 0 K with static nuclei. One-shot HSE06 is HSE06's energy and levels on r²SCAN+rVV10's orbitals, without self-consistency. The crystals' ionisation energies in HSE06, one-shot or self-consistent, against 9 from photoemission on oxides and GaN: 7% off on average (our mark is 10%), and 3 are too large in size; the changes between them are 71% off (mark 50%), and 24 of 27 go the right way. This missed our marks. A search with twice the effort, from another seed, found a lower form, by over 0.02 J/m², in 3 of 34 films with an ending or moved ions that keep their phase. The largest gain was 0.09 J/m², or 8% of their mean surface energy. The records give the forms so found, but a film with no such start may have missed as much. With hydrogen on the faces, the levels depend on which of several nearly tied arrangements is lowest. In 33 of our first 94 watered films with several forms, those within 0.1 eV of each other differed by over 0.5 eV in the vacuum's step, and by up to 1.9 eV, or 30% of an ionisation energy. One-shot gaps are wider than self-consistent ones by 10% in TiO2, 32% in CeO2, and within 5% of them in our other compounds that had both."], "members": [{"member": "monoclinic (P2₁/c), (-111)", "r²SCAN+rVV10": 8.77, "one-shot HSE06": 9.5}, {"member": "monoclinic (P2₁/c), (111)", "r²SCAN+rVV10": 9.06, "one-shot HSE06": 9.79}, {"member": "polar orthorhombic (Pca2₁), (111)", "note": "Its faces have over 11 μC/cm² of uncancelled charge."}, {"member": "tetragonal (P4₂/nmc), (101)", "r²SCAN+rVV10": 8.46, "one-shot HSE06": 9.18}], "agreement": {"margin": 0.05, "one-shot HSE06 against r²SCAN+rVV10": {"on_each_member's_sign": {"agree": 3, "disagree": 0}, "on_each_pair's_order": {"agree": 3, "disagree": 0}, "mean_difference": 0.727, "mean_absolute_difference_as_percent_of_the_mean_size": 8.3, "mean_absolute_difference_in_changes_between_members_as_percent_of_their_mean_size": 1.7}}}, {"quantity": "the energy of the change from the bare film, against free HCl at 0 K, in eV for each (HCl taken up)", "methods_and_checks": ["Single points, in VASP unless another code is named, on r²SCAN+rVV10 structures that the learned potential PET-MAD searched, at 0 K with static nuclei. One-shot HSE06 is HSE06's energy and levels on r²SCAN+rVV10's orbitals, without self-consistency. It hasn't been checked against measurements. A search with twice the effort, from another seed, found a lower form, by over 0.02 J/m², in 3 of 34 films with an ending or moved ions that keep their phase. The largest gain was 0.09 J/m², or 8% of their mean surface energy. The records give the forms so found, but a film with no such start may have missed as much."], "members": [{"member": "monoclinic (P2₁/c), (-111)", "r²SCAN+rVV10": -1.506, "r²SCAN": -1.311, "PBEsol": -1.317, "LDA": -1.709, "one-shot HSE06": -1.195}, {"member": "monoclinic (P2₁/c), (111)", "r²SCAN+rVV10": -1.585, "r²SCAN": -1.392, "PBEsol": -1.359, "LDA": -1.766, "one-shot HSE06": -1.263}, {"member": "polar orthorhombic (Pca2₁), (111)", "note": "Its faces have over 11 μC/cm² of uncancelled charge.", "r²SCAN+rVV10": -1.561, "r²SCAN": -1.357, "PBEsol": -1.323, "LDA": -1.719, "one-shot HSE06": -1.213}, {"member": "tetragonal (P4₂/nmc), (101)", "r²SCAN+rVV10": -1.516, "r²SCAN": -1.35, "PBEsol": -1.315, "LDA": -1.628, "one-shot HSE06": -1.234}], "agreement": {"margin": 0.03, "all methods": {"on_each_member's_sign": {"agree": 4, "disagree": 0}, "on_each_pair's_order": {"agree": 1, "disagree": 1, "too_close_to_tell": 4}}, "r²SCAN against r²SCAN+rVV10": {"on_each_member's_sign": {"agree": 4, "disagree": 0}, "on_each_pair's_order": {"agree": 3, "disagree": 0, "too_close_to_tell": 3}, "mean_difference": 0.19, "mean_absolute_difference_as_percent_of_the_mean_size": 12.3, "mean_absolute_difference_in_changes_between_members_as_percent_of_their_mean_size": 41.1}, "PBEsol against r²SCAN+rVV10": {"on_each_member's_sign": {"agree": 4, "disagree": 0}, "on_each_pair's_order": {"agree": 2, "disagree": 0, "too_close_to_tell": 4}, "mean_difference": 0.214, "mean_absolute_difference_as_percent_of_the_mean_size": 13.8, "mean_absolute_difference_in_changes_between_members_as_percent_of_their_mean_size": 61.0}, "LDA against r²SCAN+rVV10": {"on_each_member's_sign": {"agree": 4, "disagree": 0}, "on_each_pair's_order": {"agree": 3, "disagree": 0, "too_close_to_tell": 3}, "mean_difference": -0.164, "mean_absolute_difference_as_percent_of_the_mean_size": 10.6, "mean_absolute_difference_in_changes_between_members_as_percent_of_their_mean_size": 105.0}, "one-shot HSE06 against r²SCAN+rVV10": {"on_each_member's_sign": {"agree": 4, "disagree": 0}, "on_each_pair's_order": {"agree": 1, "disagree": 0, "too_close_to_tell": 5}, "mean_difference": 0.316, "mean_absolute_difference_as_percent_of_the_mean_size": 20.5, "mean_absolute_difference_in_changes_between_members_as_percent_of_their_mean_size": 74.1}}}, {"quantity": "the mean surface stress, in N/m", "methods_and_checks": ["Single points, in VASP unless another code is named, on r²SCAN+rVV10 structures that the learned potential PET-MAD searched, at 0 K with static nuclei. One-shot HSE06 is HSE06's energy and levels on r²SCAN+rVV10's orbitals, without self-consistency. It hasn't been checked against measurements. A search with twice the effort, from another seed, found a lower form, by over 0.02 J/m², in 3 of 34 films with an ending or moved ions that keep their phase. The largest gain was 0.09 J/m², or 8% of their mean surface energy. The records give the forms so found, but a film with no such start may have missed as much."], "members": [{"member": "monoclinic (P2₁/c), (-111)", "r²SCAN+rVV10": -2.65}, {"member": "monoclinic (P2₁/c), (111)", "r²SCAN+rVV10": -1.49}, {"member": "polar orthorhombic (Pca2₁), (111)", "note": "Its faces have over 11 μC/cm² of uncancelled charge."}, {"member": "tetragonal (P4₂/nmc), (101)", "r²SCAN+rVV10": 0.05}]}]}